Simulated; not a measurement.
{"formula": "LaAu11Al", "space_group": "C2/m", "property": "plasma frequency and Fermi velocity", "method": {"name": "r²SCAN", "program": "The DFT code and BoltzTraP2 26.3.1", "known_error": "In our tests on 28 metals, its plasma frequencies missed the measured ones by 13% in the median and were mostly too high, most of all in the magnets Fe and FeSn, at 1.7 and 2.6 times the measured."}, "notes": ["BoltzTraP2 interpolated the bands from 5392 irreducible k-points. The sums over the Fermi surface are at 300 K, without spin–orbit coupling. The plasma frequency is Drude's, unscreened. All electrons are taken to have one mean free path λ, which isn't calculated. Correlations that make electrons heavier are left out."], "structure": {"cell": {"a": 5.521, "b": 13.15, "c": 7.214, "beta": 109.44}, "sites": [["La", "2a", 0, 0, 0], ["Au", "2c", 0, 0, 0.5], ["Au", "4e", 0.25, 0.25, 0], ["Au", "8j", 0.0836, 0.3942, 0.2216], ["Au", "8j", 0.1664, 0.1717, 0.3495], ["Al", "2d", 0, 0.5, 0.5]], "relaxed_in": "r²SCAN", "starting_structure": "a calculated one from the Alexandria database"}, "values": {"plasma_frequency_eV": 4.37, "rms_fermi_velocity_1e5_m_per_s": 7.05, "resistivity_times_mean_free_path_1e-16_ohm_m2": 19.1, "lowest_plasma_frequency_eV": 3.69, "highest_plasma_frequency_eV": 4.91, "resistivity_times_mean_free_path_along_best_axis_1e-16_ohm_m2": 15.7, "resistivity_times_mean_free_path_along_worst_axis_1e-16_ohm_m2": 24.5}, "ground_state": {"method": "r²SCAN", "program": "dft", "energy_above_hull_meV_per_atom": 15, "magnetic_order": "none"}, "notes_on_the_results": {"notes": ["The plasma frequency is 4.91 eV at 13° from c, 4.43 along b and 3.69 at 13° from the normal to the bc plane, with a root mean square of 4.37. On their own k-mesh, these sums have 0.28 states per eV and atom at the Fermi level.", "The resistivity times λ is 15.7 × 10⁻¹⁶ Ω m² at 11° from c, 19.0 along b and 24.5 at 11° from the normal to the bc plane, with a harmonic mean of 19.1."]}, "run_times": {"this_property": ["r²SCAN single point with band energies, 17 runs (13 atoms, 240 k-points): from 21 s (bands at 114 k-points) to 2.1 min (bands at 771 k-points) on 16 vCPUs, summing to 12 min.", "BoltzTraP2, band interpolation and Boltzmann transport, 4 runs (13 atoms, 6 bands): from 5 s (114 irreducible k-points) to 18 s (1,845 irreducible k-points) on 4 vCPUs (Intel Xeon), summing to 38 s.", "BoltzTraP2, band interpolation and Boltzmann transport (13 atoms, 6 bands, 5,392 irreducible k-points): 71 s on 32 vCPUs (AMD EPYC).", "Together these used 4.0 vCPU-hours."]}}